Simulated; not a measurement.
{"formula": "Ti9O2N4", "space_group": "P-3c1", "property": "orbital make-up of the electronic states", "method": {"name": "r²SCAN, with Löwdin's projections of the states", "program": "our DFT code", "known_error": "In our tests on 61 crystals, our DFT code and VASP agreed within 0.05 eV on a centre and 1 point on a share nine times in ten, but another choice of orbitals often changes a share by 10 to 60% of itself, and typically moves a centre by 0.1 eV, or by 0.3 for an early metal's d and 0.7 for a metal's p."}, "notes": ["Our DFT code projects the states on free atoms' orbitals, made orthogonal by Löwdin's method, and our own script averages over energy, so counts and shares are approximate.", "A shell's centre is the mean energy of the middle 80% of its filled states, over all its element's atoms, and its marks are the means around their 10% and 90% points. Its count includes its share of the bonds, so a formally empty shell has one too.", "What a shell has below the lowest energy that is counted, as in the 2s bands of N, O and F, is left out, so its count can be short.", "Energies are from the Fermi level, and states are counted down to −12 eV. A shell may have gaps between its marks, so its centre is a mean and needn't be a level. Weight in a distant band can pull a mark far out, and the centre too.", "Densities of states are of both spins, and are converged to about 5%, except beside narrow peaks and in dips. Those at the Fermi level are averaged over about 0.1 eV, so beside a steep edge they take in its tail.", "The rest of the states lies in shells that aren't named, such as most elements' outer s, or in no orbital, as between the atoms. Most metals' empty p shells aren't projected on, so their neighbours' counts and shares take in part of that weight."], "structure": {"cell": {"a": 5.17, "c": 14.412}, "sites": [["Ti", "6f", 0.3314, 0, 0.25], ["Ti", "12g", 0.0089, 0.3448, 0.5825], ["O", "4c", 0, 0, 0.1615], ["N", "4d", "1/3", "2/3", 0.1736], ["N", "4d", "1/3", "2/3", 0.4935]], "relaxed_in": "r²SCAN", "starting_structure": "a calculated one from the Alexandria database"}, "values": {"filled_shells": {"Ti 3d": {"electrons_per_atom": 2.7, "centre_eV": -2.44, "lower_mark_eV": -6.6, "upper_mark_eV": -0.5}, "O 2p": {"electrons_per_atom": 4.9, "centre_eV": -7.44, "lower_mark_eV": -8.2, "upper_mark_eV": -5.7}, "N 2p": {"electrons_per_atom": 4.1, "centre_eV": -5.37, "lower_mark_eV": -6.6, "upper_mark_eV": -4.1}}, "states_at_the_fermi_level_per_eV_per_atom": 0.42, "mean_states_per_eV_per_atom_in_ranges_from_the_fermi_level": {"−1.5 to 0 eV": 0.55, "−0.3 to 0 eV": 0.35, "0 to 0.3 eV": 0.55, "0 to 1.5 eV": 0.59}, "shares_at_the_fermi_level_percent": {"Ti 3d": 85, "N 2p": 5, "O 2p": 3, "the rest": 7}, "states_at_the_fermi_level_per_eV_per_atom_of_its_element": {"Ti 3d": 0.6, "O 2p": 0.089, "N 2p": 0.073}}, "ground_state": {"method": "r²SCAN", "program": "our DFT code", "energy_above_hull_meV_per_atom": 42, "magnetic_order": "none"}, "notes_on_the_results": {"notes": ["Within 1.5 eV of the Fermi level the density of states, per eV and atom and averaged over about 0.1 eV, is highest (0.92) at the upper end of that range. Within 1.5 eV of the Fermi level it is lowest (0.26) at +0.60 eV."]}, "run_times": {"this_property": ["Our DFT code, r²SCAN single point with density of states (30 atoms, 192 k-points, 1,125-point k-mesh for the density of states): 52 s on 16 vCPUs (AMD EPYC)."]}}